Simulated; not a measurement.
{"formula": "BeMnGa4Se8", "space_group": "P-4", "property": "magnetic ground state among collinear orders", "method": {"name": "r²SCAN", "program": "dft", "known_error": "On insulators without a U in our tests, it told rightly whether a magnet has a net moment or is an antiferromagnet in 124 of 135, missed measured ordered moments by 0.4 μB on average, and gave an order to 9 of 22 that really have none. Its competing phases and elements may have used any of our builds. Put on one zero, their energies agreed within 0.13 meV per atom in nine of ten, but about one magnetic run in fifty ended in another state."}, "notes": ["The moments are spins alone, and a site's is that within a sphere whose radius is about 0.4 of its atom's shortest bond."], "caution": "Some of these results are doubtful; see the notes after them.", "values": {"magnetic_order": "antiferromagnetic", "kind_of_order_is_decided_in_this_method": true, "net_moment_μB_per_formula_unit": 0.0, "site_moments_μB": {"Mn": [4.23, -4.23]}, "list_of_orders": [{"order": "the ground state's order (spins opposed in half of the Mn–Mn pairs at 5.51 Å and all at 10.94 Å)", "energy_meV_per_magnetic_atom": -9.7}, {"order": "spins opposed in half of the Mn–Mn pairs at 5.51 Å and none at 10.94 Å", "energy_meV_per_magnetic_atom": -9.5}, {"order": "spins opposed in all of the Mn–Mn pairs at 5.51 Å and all at 10.94 Å", "energy_meV_per_magnetic_atom": -3.5}, {"order": "spins opposed in all of the Mn–Mn pairs at 5.51 Å and none at 10.94 Å", "energy_meV_per_magnetic_atom": -3.0}, {"order": "parallel spins", "energy_meV_per_magnetic_atom": 0}]}, "structure": {"cell": {"a": 5.509, "c": 10.943}, "sites": [["Be", "1a", 0, 0, 0], ["Mn", "1d", 0.5, 0.5, 0.5], ["Ga", "1b", 0, 0, 0.5], ["Ga", "1c", 0.5, 0.5, 0], ["Ga", "2g", 0, 0.5, 0.2436], ["Se", "4h", 0.2298, 0.2494, 0.8776], ["Se", "4h", 0.2314, 0.7449, 0.6374]], "relaxed_in": "r²SCAN", "starting_structure": "a calculated one, made by putting other elements into a structure from the Materials Project or the Crystallography Open Database and relaxing it with the learned potential PET-OMat"}, "ground_state": {"method": "r²SCAN", "program": "dft", "energy_above_hull_meV_per_atom": 11}, "notes_on_the_results": {"notes": ["By their coarse meshes of k-points, the list's energies can be several meV off.", "Spins are opposed in half of the Mn–Mn pairs at 5.51 Å and in all at 7.79 Å. The spins form alternating (101) layers, 4.9 Å apart.", "This is the lowest state found from six collinear starts. The list's distances and energies, per Mn, are from rougher runs with fewer k-points, on the structure relaxed from parallel spins. With the full k-points, and relaxed only where that promised a gain, this state lies 9.5 meV per Mn below parallel spins. Relaxing this order promised next to no gain, so its structure is the one to which the parallel start relaxed. The list leaves out further states, from −0.2 up.", "Without a U, the gap in r²SCAN of a compound with moments on an open d shell can be several times too narrow."]}}